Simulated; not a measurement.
{"formula": "RbAgO2", "space_group": "Cmcm", "property": "band gap", "method": {"name": "HSE06, without phonons or spin–orbit coupling, but for the values that name the coupling", "program": "dft", "known_error": "In our one test on a compound with trivalent Cu, Ag or Au, the mixed-valent AgO, HSE06's gap was a few tenths of an eV narrower than the measured one, though it often overstates other metals' gaps between d levels."}, "notes": ["If this gap lies between the filled and the empty d levels of Ag, excitations within that shell can absorb light far below it.", "HSE06's band edges were sought on its k-mesh, at points where the ground state's bands lie at or near their edges, and where its own levels pointed to a narrower gap. So a place that symmetry doesn't fix is usually taken from those bands, and is only rough.", "Coordinates of k are in the reciprocal axes of the conventional cell."], "caution": "The crystal's structure or ground state is in some doubt; see the notes after the results.", "structure": {"cell": {"a": 4.585, "b": 12.432, "c": 5.942}, "sites": [["Rb", "4c", 0, 0.2024, 0.25], ["Ag", "4c", 0, 0.4973, 0.25], ["O", "8f", 0, 0.3922, 0.5054]], "relaxed_in": "r²SCAN", "starting_structure": "a calculated one from the Materials Project"}, "values": {"band_gap_eV": 2.75, "gap_type": "indirect", "valence_top_at": "near k = (0.33, 0, 0)", "conduction_bottom_at": "near k = (0.03, 1, 0.46)", "least_direct_gap_eV": 3.16, "least_direct_gap_at": "near k = (0, 0.86, 0.32)", "band_gap_with_spin_orbit_eV": 2.75}, "ground_state": {"method": "r²SCAN", "program": "dft", "energy_above_hull_meV_per_atom": 0, "band_gap_eV": 1.46, "magnetic_order": "none"}, "notes_on_the_results": {"notes": ["Spin–orbit coupling doesn't change the gap in r²SCAN on this structure, and so is taken not to change HSE06's.", "In hindsight, the test on AgO probably shows no error of HSE06's.", "The remaining notes are on the crystal's structure and ground state.", "Only estimates put some other structures of this formula higher, so one may still be lower. They rest partly on a stored DFT result in the DFT code's r²SCAN+rVV10, shifted by a fit to the scale of the DFT code's r²SCAN, and partly on a structure that a learned potential relaxed, and DFT didn't."]}, "run_times": {"this_property": ["HSE06 single point with band energies (8 atoms, 135 k-points, bands at 9 k-points): 17 s on 16 vCPUs (Intel Xeon).", "r²SCAN+SOC single point with band energies (8 atoms, 48 k-points, with a search for the band edges over many further k-points): 10 s on 16 vCPUs (Intel Xeon).", "Together these used 7.2 vCPU-minutes.", "Of these, the runs added for a study of the band edges with spin–orbit coupling (methods run: r²SCAN+SOC) used 2.7 vCPU-minutes.", "A calculation may also rest on runs that weren't added for it."]}}